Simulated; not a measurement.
{"material": "amorphous Zn₅₅Sn₃₀Ga₁₅ oxide", "nominal_atomic_percent": {"Ga": 6.32, "O": 57.89, "Sn": 12.63, "Zn": 23.16}, "how_its_cells_were_made": "The learned potential PET-MAD-S 1.6 cooled 6 melts of about 97 atoms (starting temperature 3200 to 3800 K) at 71 to 83 K/ps, with its pressure corrected to DFT's, to 45% of their starting temperature, and then to 300 K in a few ps. VASP, in r²SCAN+rVV10 without spin, then relaxed each glass's atoms and volume at 0 K. Springs kept the hot anions from pairing. So fast a quench leaves more disorder than a real glass has, and the composition may really crystallise or unmix.", "cell": "Number 5 of 6. One cell's values scatter about the glass's.", "atoms_in_the_cell": {"Ga": 6, "O": 55, "Sn": 12, "Zn": 22}, "structure": {"method": "A learned potential's quench, last relaxed in r²SCAN+rVV10 by our DFT code.", "cubic_cell_side_angstrom": 10.674, "positions_angstrom": {"Ga": [[6.41, 1.95, 1.19], [0.85, 4.64, 0.48], [6.79, 0.26, 5.48], [6.31, 4.4, 9.26], [9.13, 8.43, 5.19], [2.9, 4.92, 8.95]], "O": [[4.9, 8.22, 4.65], [4.96, 4.61, 2.12], [1.68, 2.64, 1.28], [4.24, 8.91, 9.75], [4.58, 4.32, 8.46], [10.03, 7.41, 3.95], [2.52, 9.77, 7.04], [10.37, 5.83, 6.91], [8.56, 4.42, 4.89], [7.92, 5.3, 8.8], [1.01, 8.7, 9.16], [5.56, 3.0, 4.74], [10.3, 3.26, 10.56], [2.34, 10.65, 0.59], [7.8, 2.51, 2.25], [4.63, 9.42, 1.78], [6.71, 8.52, 7.73], [7.41, 0.34, 7.42], [2.65, 4.75, 0.06], [4.51, 1.0, 9.15], [7.92, 9.97, 2.49], [5.85, 0.48, 3.65], [8.11, 1.49, 5.02], [7.38, 9.22, 4.98], [2.02, 7.26, 4.93], [0.06, 6.08, 10.26], [6.64, 0.35, 0.15], [9.94, 0.45, 1.27], [8.14, 7.08, 5.97], [9.25, 7.63, 8.59], [6.81, 7.33, 2.72], [10.5, 1.97, 3.75], [4.63, 7.3, 7.39], [5.67, 5.96, 10.22], [2.84, 10.55, 4.04], [0.93, 4.18, 4.93], [6.6, 2.95, 7.74], [5.04, 0.22, 6.04], [0.78, 1.19, 8.91], [3.15, 2.83, 3.56], [6.88, 3.1, 10.44], [0.85, 5.03, 2.33], [9.5, 3.3, 7.17], [3.54, 2.25, 6.34], [9.51, 8.1, 0.92], [6.37, 5.38, 6.41], [8.22, 5.54, 1.16], [1.74, 3.81, 8.1], [2.36, 6.52, 8.19], [9.88, 9.51, 6.53], [7.24, 8.2, 10.41], [9.12, 10.44, 9.5], [1.83, 8.07, 1.8], [3.72, 4.88, 5.62], [4.61, 1.77, 1.25]], "Sn": [[8.46, 5.22, 6.77], [4.36, 10.66, 0.19], [5.66, 7.68, 9.22], [4.18, 1.31, 4.5], [5.11, 3.73, 6.59], [8.5, 9.36, 8.0], [0.75, 1.19, 0.21], [8.74, 6.67, 10.23], [1.24, 3.21, 3.17], [6.15, 7.46, 6.03], [6.09, 9.17, 3.14], [8.41, 9.83, 0.57]], "Zn": [[9.92, 3.05, 5.24], [3.1, 6.53, 6.38], [0.77, 10.19, 7.91], [8.74, 7.06, 2.54], [1.39, 6.84, 3.07], [3.04, 9.05, 5.26], [6.12, 5.98, 1.51], [7.36, 3.17, 4.07], [8.22, 1.99, 7.01], [2.83, 8.45, 8.52], [3.68, 3.46, 1.14], [4.34, 4.47, 3.84], [0.38, 6.1, 5.21], [6.41, 1.29, 8.95], [0.76, 8.18, 0.29], [8.97, 0.96, 3.03], [2.14, 3.62, 6.28], [0.09, 3.04, 8.59], [8.58, 3.64, 0.74], [3.74, 0.57, 7.48], [0.42, 6.88, 8.36], [2.67, 9.66, 2.35]]}}, "density": {"method": "The volume that VASP's r²SCAN+rVV10 gave after the learned potential's quench.", "known_error": "It was 4% from the measured density (root mean square) in 45 oxide glasses and dense films.", "g_per_cm3": 5.68}, "thermal_conductivity": {"method": "Calculated by the harmonic theory of Allen and Feldman, in r²SCAN+rVV10 without spin, by our plane-wave PAW DFT code. That relaxed the cell's atoms again at its volume, to 0.003 eV/Å, and found its force constants by perturbation theory, at 500 eV and Γ. They were interpolated to 4×4×4 wavevectors, with the long-ranged forces of the Born charges. A mode's diffusivity sums its couplings to the others by the heat flux, and we gave that sum's delta function a Gaussian's standard deviation of 1 meV, which is four spacings of the lower half of the modes. The modes have Bose–Einstein statistics, and the structure is frozen at every temperature. Anharmonicity, the long free paths of sound waves, any electrons' heat and a film's interfaces are left out.", "known_error": "It usually reads low, and it failed its check on films. For about 55 bulk oxide glasses at room temperature, it gave a median 0.8 of the measured value, and 0.65 to 1.1 for eight in ten. About a quarter of those were measured as diffusivities, which we multiplied by our own heat capacities. For 19 oxide and nitride films the median was 0.8 too, but that range was 0.5 to 1.6, and it predicted the changes between one laboratory's films no better than assuming none. In–Zn and In–Ga–Zn oxides read 0.45 to 0.75, and no oxide of Hf or Zr could be checked. Other temperatures are nearly unchecked, and the cold values can be much lower still, as Si₃N₄'s was at 100 K.", "cautions": ["Some of these results are doubtful; see the notes after them."], "at_300_k_w_per_m_k": 0.721, "along_x_y_and_z_at_300_k_w_per_m_k": [0.713, 0.704, 0.746], "by_temperature_w_per_m_k": {"100 K": 0.42, "150 K": 0.542, "200 K": 0.625, "250 K": 0.681, "300 K": 0.721, "400 K": 0.77, "500 K": 0.796, "600 K": 0.812}, "notes_on_the_results": {"cautions": ["In this cell, the Bragg reflections are near or over our limit for a glass, so there may be some crystalline order."]}}, "dielectric_response": {"method": "Perturbation theory in r²SCAN+rVV10 by our DFT code, on a shifted 2×2×2 mesh, with the ions' part from the harmonic modes at Γ. One soft mode can dominate that part in a cell.", "known_error": "These weren't themselves checked against measurements. In 356 oxide cells both constants were a median 2% above those of a method in VASP, whose static constant erred by about 25% against measured oxides. That one was 1.6 to 1.8 times too high for five of nine films with much La or Zr, and only 0.4 to 0.6 of the four highest measured constants, those of Nb₂O₅, SrTa₂O₆, LaLuO₃ and a bismuth borate.", "electronic_dielectric_constant": 4.02, "static_dielectric_constant": 12.2, "mean_born_charges_e": {"Ga": 2.89, "O": -2.01, "Sn": 3.87, "Zn": 2.13}}, "run_times": ["r²SCAN+rVV10 relaxation, perturbation theory with a field and Allen–Feldman sums in our DFT code (95 atoms): 538 s on 16 vCPUs (AMD EPYC)."]}